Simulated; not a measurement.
{"guest": "I", "face": "RhAl(110)", "about": "I in place of Rh, from the face inwards. That bears on whether it gathers at the face of a growing film of RhAl, or is buried in it. The face was cut from the crystal with a = 2.99 Å, with Al and Rh outermost.", "method": "Plane-wave PAW DFT in VASP 6.6.1, with its usual datasets at 450 eV. rev-vdW-DF2 made the structures, from the proposals of the learned potential PET-MAD. RPBE, BEEF-vdW and r²SCAN+rVV10 are single points on those, with all lengths scaled to each one's own lattice. The face is an ideal one, in a small cell with no other defect, and energies are electronic unless they say otherwise. The slab is Al36Rh36, 10.7 Å thick with its lowest 24 atoms held, in a cell of 0.76 nm² by 24.1 Å. Its k-mesh is 3×3 for structures and 4×4 shifted for energies, which are extrapolated from a Gaussian smearing of 0.2 eV, and have a dipole correction. The slab's runs have no spin, and each state was tested for a magnet from one start in rev-vdW-DF2. Against rev-vdW-DF2's, lengths are +1.1% in RPBE, +0.7% in BEEF-vdW, -0.5% in r²SCAN+rVV10. The guest is counted from HI less ½ H2, in the gas, and the atom that it replaces from solid Rh, which needn't be in equilibrium with this compound.", "search": "One Rh atom was replaced in each of 3 of its planes. At each site, PET-MAD relaxed 32 starts up to 1.5 Å off the site, and DFT the lowest one or two that stayed within 2.4 Å of it and left the other atoms on theirs. Any structure in which whole planes of the film had slid was set aside, even if lower, since these values are for the unfaulted film. The guest may be lower between the atoms, on top of the face, or where a neighbour has filled the site, none of which is sought here, and nor is any barrier.", "known_errors": ["Our check against measurements, mostly quoted ones, had only lone atoms in pure metals, with no halogen and only two on a lattice site. It added the interstitials' zero-point energies. For the deepest H's energy against the enthalpy of solution in the bulk, in 14 cases (H), rev-vdW-DF2 was off by a mean 0.11 eV (24% of their mean size), and by 21% in the changes between them, which met our mark. The first figure is 42% in RPBE, 52% in BEEF-vdW and 23% in r²SCAN+rVV10. For the face's state against the deepest, beside the enthalpy of segregation, in 15 cases (C, S, Si and H), rev-vdW-DF2 was off by a mean 0.29 eV (23% of their mean size), and by 56% in the changes between them, which missed our mark. The first figure is 25% in RPBE, 25% in BEEF-vdW and 30% in r²SCAN+rVV10. Those on a lattice site were off by 0.70 eV (50%) and 0.75 eV (79%), against measurements that we had marked beforehand as weak.", "In random samples, the differences between a case's states and tops moved by a mean 0.01 eV (1% of their mean size) and at most 0.10 eV, in 174 cases, with two more k-points each way in rev-vdW-DF2. Lone atoms' formation energies then moved by a mean 0.01 eV (1% of their mean size) and at most 0.14 eV, in 171 cases. The Bader charges' grid wasn't tested.", "Our DFT code, a second code with its own datasets, differed on the energies between states and tops by a mean 0.02 eV (1% of their mean size) and at most 0.14 eV, in 122 cases, and in r²SCAN+rVV10 by a mean 0.02 eV (1% of their mean size) and at most 0.15 eV, in 122 cases. It didn't repeat the formation energies.", "On lattice sites, a larger slab moved those differences in rev-vdW-DF2 by a mean 0.11 eV (13% of their mean size) and at most 0.53 eV, in 18 cases, and the formation energies by a mean 0.09 eV (5% of their mean size) and at most 0.59 eV, in 20 cases.", "Between the atoms, a larger slab moved those differences in rev-vdW-DF2 by a mean 0.08 eV (4% of their mean size) and at most 0.37 eV, in 9 cases, and the formation energies by a mean 0.05 eV (4% of their mean size) and at most 0.20 eV, in 9 cases.", "With three times the starts, on the same potential, 1 of 119 states and 1 of 15 tops were new or over 0.05 eV lower."], "sites": [{"site_under_the_outermost_atoms_Å": 0.2, "the_guest_lies": "beside or over the vacancy, rather than in it", "formation_energy_eV": {"rev-vdW-DF2": -0.34, "RPBE": 0.28, "BEEF-vdW": 0.01, "r²SCAN+rVV10": -0.25, "range": "0.62 eV, 282% of their mean size", "signs": "differ"}, "energy_over_that_at_4.3_Å_eV": {"rev-vdW-DF2": -7.11, "RPBE": -7.03, "BEEF-vdW": -7.05, "r²SCAN+rVV10": -7.94, "range": "0.91 eV, 12% of their mean size", "signs": "agree"}, "in_rev-vdW-DF2": {"move_off_the_site_Å": 2.38, "height_over_the_clean_face's_outermost_atoms_Å": 1.9, "nearest_neighbours_Å": {"Rh": [2.75], "Al": [2.94, 2.95]}, "bader_charge_e": -0.48, "largest_move_of_a_film_atom_Å": 0.1, "it_and_its_neighbours_Å": "I 0.00 0.00 1.90; Rh -0.60 1.71 -0.17; Al 1.92 1.09 -0.04; Al -2.20 -0.35 -0.04"}}, {"site_under_the_outermost_atoms_Å": 2.3, "the_guest_lies": "in the site", "formation_energy_eV": {"rev-vdW-DF2": 5.34, "RPBE": 6.06, "BEEF-vdW": 5.77, "r²SCAN+rVV10": 6.2, "range": "0.86 eV, 15% of their mean size", "signs": "agree"}, "energy_over_that_at_4.3_Å_eV": {"rev-vdW-DF2": -1.43, "RPBE": -1.25, "BEEF-vdW": -1.28, "r²SCAN+rVV10": -1.49, "range": "0.24 eV, 18% of their mean size", "signs": "agree"}, "in_rev-vdW-DF2": {"move_off_the_site_Å": 0.64, "height_over_the_clean_face's_outermost_atoms_Å": -1.62, "nearest_neighbours_Å": {"Rh": [2.62, 2.62, 2.99, 3.01], "Al": [2.78, 2.78, 2.8, 2.8, 2.89, 2.89, 3.1, 3.1]}, "bader_charge_e": -0.56, "largest_move_of_a_film_atom_Å": 0.74, "it_and_its_neighbours_Å": "I 0.00 0.00 -1.62; Rh -2.01 -0.70 -0.09; Rh 2.01 0.71 -0.09; Al -1.57 -2.22 -2.16; Al 1.57 2.23 -2.16; Al 2.65 -0.72 -2.16; Al -2.65 0.74 -2.16; Al 0.58 -1.64 0.69; Al -0.58 1.65 0.69; Rh 0.98 -2.77 -2.22; Rh -0.98 2.78 -2.22; Al 0.50 -1.40 -4.34; Al -0.50 1.41 -4.34"}}, {"site_under_the_outermost_atoms_Å": 4.3, "the_guest_lies": "in the site", "formation_energy_eV": {"rev-vdW-DF2": 6.77, "RPBE": 7.31, "BEEF-vdW": 7.05, "r²SCAN+rVV10": 7.69, "range": "0.92 eV, 13% of their mean size", "signs": "agree"}, "in_rev-vdW-DF2": {"move_off_the_site_Å": 0.31, "height_over_the_clean_face's_outermost_atoms_Å": -4.02, "nearest_neighbours_Å": {"Al": [2.75, 2.76, 2.76, 2.76, 2.79, 2.79, 2.92, 2.92], "Rh": [2.77, 2.77, 2.97, 2.98, 3.21, 3.21]}, "bader_charge_e": -0.72, "largest_move_of_a_film_atom_Å": 0.41, "it_and_its_neighbours_Å": "I 0.00 0.00 -4.02; Al 1.56 2.25 -4.28; Al -1.56 -2.25 -4.28; Al -0.55 1.55 -1.81; Al 0.55 -1.56 -1.81; Rh 1.96 0.69 -2.20; Rh -1.96 -0.69 -2.20; Al -2.67 0.75 -4.28; Al 2.67 -0.76 -4.28; Al -0.52 1.45 -6.51; Al 0.52 -1.45 -6.51; Rh -1.00 2.79 -4.26; Rh 1.00 -2.80 -4.26; Rh 2.01 0.71 -6.43; Rh -2.01 -0.71 -6.43"}}], "doubts": ["Some of these results are doubtful; see the notes after them."], "notes_on_the_results": {"doubts": ["The state at 2.3 Å isn't the lowest that was found. A structure with one of the film's atoms moved by over 1.5 Å lies 3.22 eV lower, in rev-vdW-DF2 on the structures' mesh, and such structures weren't sought for themselves."]}, "run_times": ["rev-vdW-DF2 single points on a crystal at several volumes in VASP, 2 runs (1 to 2 atoms): 361 to 419 s each on 16 vCPUs (AMD EPYC).", "RPBE single points on a crystal at several volumes in VASP, 2 runs (1 to 2 atoms): 27 to 28 s each on 16 vCPUs (AMD EPYC, Intel Xeon).", "BEEF-vdW single points on a crystal at several volumes in VASP, 2 runs (1 to 2 atoms): 242 to 402 s each on 16 vCPUs (AMD EPYC, Intel Xeon).", "r²SCAN+rVV10 single points on a crystal at several volumes in VASP, 2 runs (1 to 2 atoms): 82 to 111 s each on 16 vCPUs (AMD EPYC).", "a search with the learned potential PET-MAD, 4 runs (72 atoms): 47 to 97 s each on 16 vCPUs (AMD EPYC).", "rev-vdW-DF2 relaxation of a slab in VASP, with the learned potential PET-MAD choosing the steps, 6 runs (72 atoms): 690 to 1,335 s each on 16 vCPUs (AMD EPYC, Intel Xeon).", "rev-vdW-DF2 single point on a slab in VASP, with Bader's charges by critic2, 4 runs (72 atoms): 408 to 743 s each on 16 vCPUs (AMD EPYC, Intel Xeon).", "RPBE, BEEF-vdW and r²SCAN+rVV10 single points on a slab in VASP, 4 runs (72 atoms): 1,914 to 4,735 s each on 16 vCPUs (AMD EPYC).", "rev-vdW-DF2 test for spin in VASP, 4 runs (72 atoms): 1,212 to 9,857 s each on 16 vCPUs (AMD EPYC, Intel Xeon).", "rev-vdW-DF2 relaxation of a molecule, and its single points in four functionals, in VASP, 2 runs (2 atoms): 132 to 291 s each on 16 vCPUs (AMD EPYC, Intel Xeon)."]}